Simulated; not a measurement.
{"formula": "NiTiWO6", "space_group": "P-31c", "property": "band gap and magnetic moments under pressure", "method": {"name": "r²SCAN+U (U = 2.4 eV on Ni, 1.4 eV on Ti and 3 eV on W), from cells of slightly less and more volume with the shape and atoms relaxed, at 0 K", "program": "dft", "known_error": "In our tests of r²SCAN on nine mostly stiff crystals without moments, the gap's dE/d ln V was on average 1.0 eV from the measured one and its dE/dP 7 meV per GPa, though a soft crystal's error per GPa can be many times that, and those tests say nothing of a magnet's slopes."}, "notes": ["The slopes leave out spin–orbit coupling, which can change them.", "The remaining notes are on the crystal's structure and ground state.", "In our tests on oxides of divalent Mn or Ni, the gap in r²SCAN with a U was mostly too narrow, by up to 1.8 eV.", "r²SCAN+U can choose the wrong magnetic order, or give one to a crystal that really has none."], "caution": "Some of these results are doubtful; see the notes after them.", "structure": {"cell": {"a": 5.035, "c": 8.81}, "sites": [["Ni", "2b", 0, 0, 0], ["Ti", "2c", "1/3", "2/3", 0.25], ["W", "2d", "2/3", "1/3", 0.25], ["O", "12i", 0.0061, 0.3534, 0.6326]], "relaxed_in": "r²SCAN+U (U = 2.4 eV on Ni, 1.4 eV on Ti and 3 eV on W)", "starting_structure": "a calculated one from the Alexandria database"}, "values": {"gap_slope_with_pressure_meV_per_GPa": -7.0, "gap_slope_with_log_volume_eV": 1.06, "least_direct_gap_slope_with_log_volume_eV": 0.93, "log_moment_slope_with_log_volume": 0.06, "hydrostatic_bulk_modulus_GPa": 150}, "ground_state": {"method": "r²SCAN+U", "program": "dft", "energy_above_hull_meV_per_atom": 91, "band_gap_eV": 3.04, "band_gap_with_spin_orbit_eV": 2.95, "magnetic_order": "antiferromagnetic"}, "notes_on_the_results": {"notes": ["With 2% less and more volume (steps of 0.02 in ln V), and the shape and atoms relaxed, in the same magnetic order, the pressure changes by +3.16 and −2.84 GPa, which is a bulk modulus of 150 GPa. Each 1% of volume changes a by 0.20% and c by 0.60%.", "The r²SCAN+U gap changes by −24 meV when squeezed and by +19 meV when stretched, so dE/d ln V is 1.06 eV and dE/dP is −7.0 meV per GPa.", "The least direct gap changes by −21 meV when squeezed and by +16 meV when stretched, so its dE/d ln V is 0.93 eV and its dE/dP is −6.2 meV per GPa.", "The integral of the spin density's size, which is 0.22 μB per atom, changes by −0.12% when squeezed and by +0.10% when stretched, so d ln m/d ln V is 0.06.", "A slope of under 1 eV in the volume is within the method's error, so even its sign is unsure."]}, "run_times": {"this_property": ["r²SCAN+U relaxation in a fixed cell, 5 runs (18 atoms, 320 k-points, spin-polarised): from 25 s (2 steps) to 34 s (3 steps) on 16 vCPUs (AMD EPYC), summing to 2.5 min.", "r²SCAN+U single point with band energies, 3 runs (18 atoms, 320 k-points, bands at 32 k-points, spin-polarised): 18 to 20 s each on 16 vCPUs (AMD EPYC), summing to 58 s.", "Together these used 55 vCPU-minutes."]}}